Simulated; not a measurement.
{"formula": "Tl2MnTeO6", "space_group": "P-31c", "property": "magnetic ordering temperature, exchange couplings and magnons", "method": {"name": "r²SCAN+U+rVV10 (U = 1.7 eV on Mn) fit to collinear orders' energies, with a classical Monte Carlo", "program": "The DFT code and UppASD 6.0.2", "known_error": "On oxides and fluorides with a U it was mostly too low, and came within a quarter of the measured ordering temperature for 7 of 9 in our first test but only 1 of 11 in a second, where it gave 0.1 to 2 times the measured one, and it was far too high for a ferromagnetic iodide."}, "notes": ["These values belong to the calculated collinear order, which may well not be the real one, and another order would have others.", "The couplings are from the energies of collinear orders, with the relaxed crystal held. 10 runs were made, in cells of up to 40 atoms. The k-meshes have 15 to 48 points.", "The model leaves out anisotropy, which can hold a collinear order against a small gain.", "The Curie–Weiss temperature is much rougher than an ordering temperature, and can have the wrong sign where couplings compete.", "A coupling's neighbours are the number of such pairs that an atom of its first site has, on average.", "With the same couplings, quantum spins S would have mean-field and Curie–Weiss temperatures (S + 1)/S times as large as these classical ones.", "With a U the couplings and magnons may still be too strong. Classical spins order too low, which can hide that in the temperature.", "The values leave out spin–orbit coupling.", "The remaining notes are on the crystal's structure and ground state.", "In our tests on oxides, the gap in r²SCAN with a U missed measured ones by 0.5 eV on average, and was about as often too wide as too narrow.", "r²SCAN+U+rVV10 can choose the wrong magnetic order, or give one to a crystal that really has none."], "caution": "Some of these results are doubtful; see the notes after them.", "structure": {"cell": {"a": 5.101, "c": 14.402}, "sites": [["Tl", "4f", "1/3", "2/3", 0.5668], ["Mn", "2c", "1/3", "2/3", 0.25], ["Te", "2a", 0, 0, 0.25], ["O", "12i", 0.0484, 0.3369, 0.1757]], "relaxed_in": "r²SCAN+U+rVV10 (U = 1.7 eV on Mn)", "starting_structure": "a guess, made by putting other elements into another crystal's structure, and relaxing or resizing it with learned potentials"}, "values": {"neel_temperature_K": null, "mean_field_temperature_K": null, "curie_weiss_temperature_K": -19, "model_keeps_the_order": false, "magnon_bandwidth_meV": null, "mean_spins_with_what_they_induce_μB": {"Mn": 3.0}, "chief_couplings": [{"pair": "Mn–Mn", "distance_Å": 5.1, "neighbours": 6, "spins": "67% opposed", "J_meV": -0.8}, {"pair": "Mn–Mn", "distance_Å": 7.78, "neighbours": 6, "spins": "67% opposed", "J_meV": -0.01}, {"pair": "Mn–Mn", "distance_Å": 9.3, "neighbours": 6, "spins": "parallel", "J_meV": 0.02}]}, "ground_state": {"method": "r²SCAN+U+rVV10", "program": "dft", "energy_above_hull_meV_per_atom": 0, "magnetic_order": "antiferromagnetic"}, "notes_on_the_results": {"notes": ["They are fitted to E = −Σ J e·e over pairs of unit vectors, so a positive J favours parallel spins. There are 3 couplings, out to 9.3 Å, which take in those of longer bonds. The fit has no separate term for one bond within that reach, at 8.83 Å, so its coupling is either missing or taken in by others. The fit misses the energies by 0.01 meV per spin, where those energies span 3.3 meV per spin.", "All of one atom's couplings add up to: Mn +1.73 meV. In such a sum each counts as positive where it favours this order. In the model, parallel spins lie 3.3 meV per spin above this order, with the structure held.", "Cooled in UppASD, the model ends in a spiral or canted state, 0.34 meV per spin below this order. That gain is 28.1% of the cooled state's energy. In that state the Mn–Mn pairs at 5.10 Å that are parallel in this order have a mean cosine of −0.50, and the Mn–Mn pairs at 5.10 Å that are opposed in this order have a mean cosine of −0.50.", "In a classical Monte Carlo (UppASD) the cooled state orders at 2.2 K, against 9.3 K in mean field. Since that state isn't the collinear order that was calculated, neither of its temperatures is given as a value. In two directions or three the order has next to no stiffness against a slow twist, since its couplings are weak there, or cancel. The Monte Carlo's figure then rests on what little holds the order together, and on the shape of the sample that was simulated, so it isn't given as a value. Whether and where the real crystal orders would also depend on quantum fluctuations and on the anisotropy, which is left out."]}, "run_times": {"this_property": ["r²SCAN+U+rVV10 single point, 8 runs (40 atoms, spin-polarised): from 7 s (16 k-points) to 26 s (15 k-points) on 16 vCPUs, summing to 2.0 min.", "r²SCAN+U+rVV10 single point, 2 runs (20 atoms, 48 k-points, spin-polarised): 29 to 40 s each on 4 vCPUs (Intel Xeon).", "UppASD, classical Heisenberg Monte Carlo temperature scan with the model's ground state (4 spins and 36 couplings per cell, supercells of some thousands of spins): 44 s on 16 vCPUs (Intel Xeon).", "Together these used 49 vCPU-minutes."]}}